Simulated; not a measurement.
{"formula": "Ru2CrGa", "space_group": "Fm-3m", "property": "plasma frequency and Fermi velocity", "method": {"name": "r²SCAN", "program": "The DFT code and BoltzTraP2 26.3.1", "known_error": "In our tests on 28 metals, its plasma frequencies missed the measured ones by 13% in the median and were mostly too high, most of all in the magnets Fe and FeSn, at 1.7 and 2.6 times the measured."}, "notes": ["BoltzTraP2 interpolated the bands from 1152 irreducible k-points. The sums over the Fermi surface are at 300 K, without spin–orbit coupling, averaged over magnetic domains. The plasma frequency is Drude's, unscreened. All electrons are taken to have one mean free path λ, which isn't calculated. Correlations that make electrons heavier are left out.", "These are the figures of the magnetic order that is given, and can change much with that order.", "The remaining notes are on the crystal's structure and ground state.", "r²SCAN can give a metal moments that are too large, or that the real one lacks, and can choose the wrong order."], "caution": "The crystal's structure or ground state is in some doubt; see the notes after the results.", "structure": {"cell": {"a": 5.96}, "sites": [["Ru", "8c", 0.25, 0.25, 0.25], ["Cr", "4a", 0, 0, 0], ["Ga", "4b", 0.5, 0.5, 0.5]], "relaxed_in": "r²SCAN", "starting_structure": "a calculated one from the Open Quantum Materials Database"}, "values": {"plasma_frequency_eV": 3.23, "rms_fermi_velocity_1e5_m_per_s": 1.8, "resistivity_times_mean_free_path_1e-16_ohm_m2": 10.5}, "ground_state": {"method": "r²SCAN", "program": "dft", "energy_above_hull_meV_per_atom": 0, "magnetic_order": "antiferromagnetic"}, "notes_on_the_results": {"notes": ["On their own k-mesh, these sums have 1.62 states per eV and atom at the Fermi level.", "The remaining notes are on the crystal's structure and ground state.", "In its magnetic order, a distortion strains the crystal by up to 0.3%, which is averaged out in the structure that is given."]}, "run_times": {"this_property": ["r²SCAN single point with band energies, 8 runs (8 atoms, 2,048 k-points, spin-polarised): from 19 s (bands at 75 k-points) to 31 s (bands at 320 k-points) on 16 vCPUs (AMD EPYC), summing to 3.5 min.", "BoltzTraP2, band interpolation and Boltzmann transport, 4 runs (8 atoms, 14 bands): from 4 s (75 irreducible k-points) to 13 s (1,152 irreducible k-points) on 4 vCPUs (AMD EPYC), summing to 29 s.", "Together these used 58 vCPU-minutes."]}}